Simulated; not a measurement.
{"formula": "CsAc(HF2)2F2", "space_group": "C2/c", "property": "band gap", "method": {"name": "HSE06, without phonons or spin–orbit coupling, but for the values that name the coupling", "program": "dft"}, "notes": ["HSE06's band edges were sought on its k-mesh, at points where the ground state's bands lie at or near their edges, and where its own levels pointed to a narrower gap. So a place that symmetry doesn't fix is usually taken from those bands, and is only rough.", "The change that spin–orbit coupling makes to the gap is from HSE06 made self-consistent with it.", "Coordinates of k are in the reciprocal axes of the conventional cell."], "values": {"band_gap_eV": 8.71, "gap_type": "indirect, but nearly direct", "valence_top_at": "near k = (0.69, 0, −0.27)", "conduction_bottom_at": "Γ", "least_direct_gap_eV": 8.74, "least_direct_gap_at": "Γ", "band_gap_with_spin_orbit_eV": 8.66, "gap_type_with_spin_orbit": "direct, or nearly so", "least_direct_gap_with_spin_orbit_eV": 8.66}, "structure": {"cell": {"a": 9.142, "b": 9.847, "c": 7.963, "beta": 124.08}, "sites": [["Cs", "4e", 0, 0.1488, 0.25], ["Ac", "4e", 0, 0.589, 0.25], ["H", "8f", 0.2073, 0.1038, 0.7437], ["F", "8f", 0.0708, 0.3909, 0.4839], ["F", "8f", 0.2036, 0.1814, 0.8413], ["F", "8f", 0.2102, 0.019, 0.6431]], "relaxed_in": "r²SCAN", "starting_structure": "a calculated one from the Alexandria database"}, "ground_state": {"method": "r²SCAN", "program": "dft", "energy_above_hull_meV_per_atom": 54, "band_gap_eV": 7.46, "band_gap_with_spin_orbit_eV": 7.43, "magnetic_order": "none"}, "notes_on_the_results": {"on_the_method": {"known_error": "In our tests on 19 halides to which it gave over 6 eV, HSE06 was 2 eV narrower than the measured gap on average."}}, "run_times": {"this_property": ["HSE06 single point with band energies, 2 runs (20 atoms): 8 s (18 k-points, bands at 1 k-point) and 30 s (16 k-points, bands at 3 k-points) on 16 vCPUs.", "HSE06+SOC single point with band energies (20 atoms, 18 k-points, bands at 1 k-point): 6.7 min on 32 vCPUs (Intel Xeon).", "Together these used 3.7 vCPU-hours."]}}